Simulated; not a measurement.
{"formula": "Ti2C", "space_group": "Fd-3m", "property": "surface energy and work function", "of": {"face": "(1 1 1)", "terminations": ["C, with 4 Ti at 1.29 Å beneath it as cut", "4 Ti, with 3 C at 1.20 Å beneath it as cut"]}, "method": {"name": "r²SCAN on a slab", "program": "dft", "known_error": "In our r²SCAN tests, work functions were 0.2 eV too low on average and up to 0.7 (37 faces of 16 crystals), and five elements' mean surface energies within 21% of measurement; compounds' are untested."}, "notes": ["The surface stress is rough: in our test on one face of a metal, it went from 0.8 to 1.9 N/m with the mesh and the thickness.", "The cut breaks 37.3 Ti–Ti (3.05 to 3.20 Å) and 9.3 Ti–C (2.10 Å) bonds per nm², for the two new faces together.", "The slab's two sides differ, so its energy and stress are their means, and any pair of numbers is in the order of the terminations.", "The slab is bare and stoichiometric. A learned potential (PET-OMat) chose its cut and starting positions, from which r²SCAN relaxed it, with its middle held. A reconstruction may have been missed, and no other thickness was tried."], "values": {"mean_surface_energy_J_per_m2": 2.73, "work_function_eV": [5.01, 4.66], "mean_tensile_surface_stress_averaged_over_directions_N_per_m": 0.9, "outer_atoms_move_out_from_slab_middle_A": [{"C": -0.2}, {"Ti": -0.02}]}, "structure": {"origin_choice": 2, "cell": {"a": 8.621}, "sites": [["Ti", "32e", 0.2437, 0.2437, 0.2437], ["C", "16c", 0, 0, 0]], "relaxed_in": "r²SCAN", "starting_structure": "a calculated one from the Materials Project", "slab": {"atoms": 36, "thickness_A": 14.9, "surface_cell": {"a": 6.1, "b": 6.1, "gamma": 120.0}}}, "ground_state": {"method": "r²SCAN", "program": "dft", "energy_above_hull_meV_per_atom": 5, "magnetic_order": "none"}, "notes_on_the_results": {"notes": ["Another cut of this face gives 2.73 J/m²."]}, "run_times": {"this_property": ["The learned potential PET-OMat, screening and relaxations of candidate slabs, 3 runs (at most 112 atoms): from 39 s (1 face) to 3.3 min (8 faces) on 16 vCPUs (Intel Xeon), summing to 5.9 min.", "r²SCAN relaxation in a fixed cell, 6 runs (cell with vacuum): from 68 s (36 atoms, 36 k-points, 5 steps) to 8.0 min (72 atoms, 24 k-points, 5 steps) on 16 vCPUs (AMD EPYC), summing to 28 min.", "r²SCAN single point, 7 runs: from 25 s (36 atoms, 81 k-points, cell with vacuum) to 2.9 min (48 atoms, 63 k-points, cell with vacuum) on 16 vCPUs, summing to 10 min.", "r²SCAN single point, 3 runs (12 atoms): from 35 s (1,134 k-points) to 2.5 min (1,386 k-points) on 4 vCPUs, summing to 4.5 min.", "Together these used 12 vCPU-hours.", "These runs were for 6 cuts of its faces together."]}}